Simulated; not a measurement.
{"material": "amorphous SiO₂/largely crystalline HfO₂ with an oxide layer of 50% Ge and 50% Y", "family": "dipole layers between amorphous silica and largely crystalline hafnia", "design": {"dopant": "Y", "codopant": "Ge", "share": 50}, "added_cations_1e14_per_cm2": {"Ge": 3.63, "Y": 3.63}, "method": "Learned potentials made this structure. NEP89 quenched the two films, and PET-MAD relaxed them, and then, with every mass set to 25 u, melted the middle of the stack at 5000 K, held it at 3200 K for 4.5 ps, cooled it to 1400 K in 9 ps and then to 100 K, and relaxed it. r²SCAN at 500 eV (PAW, Γ point, dipole correction) then relaxed it for up to 12 steps, towards 0.12 eV/Å. Atoms tagged 0 stayed where the potentials put them, and those tagged 2 moved as one body. The undoped stacks' and crystalline oxides' values were calculated beforehand in the DFT code, with the same PAW files. A threshold shift is the vacuum step of a blank, which is the same stack with a layer of HfO₂, less this stack's.", "check_against_measurements": "This method missed its check: for six elements, differences between mean shifts were 0.32 V off, where 0.25 was allowed and predicting no change gives 0.44. That supports a large change's direction, and not its size. The other quantities are unchecked. No measured shift was compared for Ge. Measured with Y alone, in other stacks: −0.14 V for 0.1 nm of its oxide, and −0.22 V for 0.7 nm (Zheng et al., IEEE Transactions on Electron Devices, 2022).", "limits": "There is no silicon channel, gate metal or fixed charge, and the layer was put at the interface by hand. The potentials have no explicit long-range electrostatics. PET-MAD's energies favour large dipoles more than r²SCAN's do, so it probably exaggerates differences between layers. The slab's free faces can set its gap. The melt's height is fixed by an assumed volume for each oxide, which the added thickness mostly repeats.", "note": "This is one small glass. Its step scatters from glass to glass by 0.6 to 1.2 V, depending on the layer, so only the mean of many is a prediction. A state's shares are as the DFT code divides it among the atoms, and another division would give other shares.", "zero_of_the_shifts": "The blank only adds HfO₂ to HfO₂, which should shift nothing, yet its vacuum step lies 0.26 ± 0.05 V from that of the stack with no layer, for an unknown cause. So the zero of these shifts is unsure by about that much, and those from the blank were mostly more negative than the measured ones. This layer's mean shift is negative from the blank and positive from the stack with no layer, so the calculation doesn't show which way it moves a threshold.", "threshold_shift_of_all_cells_V": {"mean": -0.162, "standard_error": 0.073, "cells": 127, "mean_from_the_stack_with_no_layer": 0.098}, "r2SCAN": {"vacuum_step_hafnia_less_silica_eV": -1.453, "slab_gap_eV": 3.798, "highest_filled_state_shares": {"O": 0.94, "Si": 0.0, "Hf": 0.0, "Y": 0.05, "Ge": 0.01}, "lowest_empty_state_shares": {"O": 0.56, "Si": 0.01, "Hf": 0.2, "Y": 0.19, "Ge": 0.03}, "threshold_shift_V": 0.223, "largest_force_left_eV_per_angstrom": 0.097, "dopants": {"Ge": {"effective_coordination_number": 3.93, "oxygen_bond_angstrom": 1.755, "share_of_its_oxygens_on_Si": 0.33, "share_of_its_oxygens_on_Hf": 0.4}, "Y": {"effective_coordination_number": 4.22, "oxygen_bond_angstrom": 2.191, "share_of_its_oxygens_on_Si": 0.11, "share_of_its_oxygens_on_Hf": 0.79}}, "Si_O_Si_bridges": 44, "oxygens_on_one_Si": 8, "O_O_bonds": 0}, "structure_from_the_learned_potentials": {"cell_angstrom": [10.5, 10.5, 29.0], "elements": "O Si O O Si Si O O O O O Si O Si O Si O O Si O O O O Si Si O Si O Si O Si O O O Si Si O O Si O O O Si O Si O Si Si Si O O O Si Si O O O Si O O O O O O O Si O O O O O O O O O Hf Hf O O O O O O O O Hf O O O O O O O Hf O O O O O O Hf Hf O O O O Hf O Hf Hf O O O Hf Hf O O O O Hf O O O Hf O Hf O O O Hf Hf Hf O Hf O Hf O Hf Hf Hf Hf O O Hf Y Y O O O O O O O Ge O O O O O O O Y Y Ge Ge Ge", "tags": "1000001100100110001011011011110010101011100100010011000011100010000010102122111222221221122212122111122111111221111212211121222222222211112211111111111111111111111111", "positions_angstrom": [[8.319, 9.513, 9.452], [5.124, 1.172, 6.056], [5.323, 3.706, 8.394], [8.865, 1.651, 5.759], [7.66, 2.62, 6.278], [10.136, 1.412, 6.73], [6.769, 9.93, 11.563], [3.476, 0.452, 10.397], [8.237, 4.099, 6.026], [4.528, 6.225, 8.4], [10.053, 9.249, 11.578], [8.641, 9.618, 7.886], [7.549, 8.554, 5.035], [2.854, 1.127, 11.766], [2.951, 2.741, 11.743], [0.167, 6.698, 8.42], [8.772, 8.165, 7.184], [3.753, 8.69, 8.862], [2.838, 9.968, 9.242], [9.89, 0.076, 7.608], [7.083, 6.699, 13.803], [1.319, 0.646, 11.955], [0.75, 8.021, 7.624], [9.675, 7.692, 11.29], [0.434, 10.382, 10.835], [2.434, 0.303, 7.92], [7.253, 8.808, 10.453], [8.052, 7.679, 11.274], [2.286, 3.853, 10.766], [3.398, 4.462, 9.82], [5.025, 7.752, 8.445], [9.002, 6.321, 5.216], [6.116, 1.799, 10.141], [10.246, 2.674, 7.758], [8.672, 3.556, 11.597], [6.013, 2.256, 8.591], [10.157, 1.044, 10.001], [3.163, 4.462, 6.997], [10.296, 2.559, 9.397], [1.634, 5.074, 11.58], [5.096, 10.265, 15.041], [3.552, 1.296, 5.676], [1.809, 5.321, 6.695], [8.791, 9.46, 14.879], [9.44, 5.14, 6.244], [1.423, 5.681, 8.248], [2.34, 0.419, 6.31], [0.453, 5.286, 12.659], [8.935, 7.883, 5.576], [7.305, 10.165, 7.162], [1.43, 9.509, 9.897], [8.314, 1.987, 11.926], [4.047, 4.688, 8.389], [1.264, 8.144, 6.075], [5.156, 1.198, 7.694], [0.493, 4.634, 5.974], [6.111, 8.076, 9.602], [4.796, 1.07, 14.108], [9.168, 3.524, 10.039], [9.471, 5.82, 7.722], [0.996, 1.225, 5.905], [10.416, 8.448, 5.172], [10.197, 6.706, 12.43], [2.024, 6.709, 5.828], [6.22, 2.295, 5.566], [6.49, 9.203, 6.114], [7.465, 2.416, 7.882], [5.609, 8.139, 6.969], [10.251, 7.128, 9.89], [2.268, 9.375, 5.788], [1.251, 3.069, 9.824], [5.518, 10.246, 5.379], [4.5, 4.943, 23.915], [5.888, 3.154, 18.401], [6.985, 10.192, 22.148], [8.46, 3.192, 23.534], [9.395, 6.674, 19.816], [5.678, 8.491, 20.172], [0.895, 7.981, 16.312], [1.735, 3.189, 22.149], [4.502, 8.441, 23.912], [6.982, 3.193, 22.152], [9.707, 3.2, 21.947], [4.503, 1.442, 23.912], [0.407, 8.32, 20.197], [5.87, 4.943, 22.442], [4.46, 10.194, 21.955], [6.463, 4.812, 16.488], [1.951, 0.443, 15.858], [1.735, 6.688, 22.151], [2.06, 1.437, 23.962], [9.755, 1.444, 23.901], [8.395, 4.638, 19.538], [0.621, 4.939, 22.434], [0.454, 9.99, 18.189], [7.314, 8.443, 23.963], [2.059, 4.936, 23.964], [8.416, 1.58, 19.728], [3.076, 8.615, 19.897], [8.031, 2.47, 16.854], [3.647, 0.45, 16.618], [0.624, 8.438, 22.432], [4.456, 6.694, 21.956], [5.61, 5.148, 20.254], [7.904, 6.786, 18.374], [0.58, 3.247, 18.416], [7.052, 1.46, 18.323], [0.358, 1.367, 20.384], [7.028, 8.619, 18.527], [0.625, 1.438, 22.431], [7.315, 1.441, 23.962], [5.612, 1.303, 20.34], [6.29, 8.289, 16.531], [9.677, 10.235, 19.736], [6.703, 5.107, 18.546], [2.06, 8.44, 23.962], [8.438, 8.548, 20.038], [6.984, 6.692, 22.152], [1.737, 10.189, 22.146], [1.547, 4.947, 18.645], [2.758, 6.661, 18.348], [3.078, 4.801, 19.914], [9.753, 4.944, 23.908], [9.798, 3.102, 19.86], [9.755, 8.44, 23.903], [8.461, 6.69, 23.536], [4.455, 3.197, 21.957], [9.707, 6.693, 21.947], [7.313, 4.942, 23.965], [3.205, 3.188, 23.541], [8.461, 10.19, 23.532], [5.872, 1.441, 22.441], [9.71, 10.192, 21.947], [3.207, 10.188, 23.538], [8.282, 10.168, 18.065], [0.553, 5.998, 15.926], [5.279, 6.744, 18.234], [4.069, 6.689, 19.886], [3.207, 6.688, 23.541], [5.873, 8.442, 22.44], [4.419, 10.16, 19.782], [9.358, 5.021, 16.218], [0.304, 5.01, 20.358], [1.557, 8.278, 18.418], [4.25, 2.976, 19.772], [4.293, 4.506, 15.436], [3.457, 1.102, 18.597], [5.133, 4.606, 13.571], [3.634, 0.639, 13.073], [5.731, 10.353, 18.183], [9.941, 4.029, 12.495], [4.325, 2.11, 15.312], [7.416, 4.567, 11.74], [7.974, 3.985, 15.938], [3.541, 8.97, 17.269], [0.225, 6.534, 18.269], [6.035, 1.532, 13.175], [4.083, 6.639, 15.54], [1.986, 4.843, 16.631], [7.74, 3.831, 14.238], [1.061, 5.414, 14.128], [10.49, 9.958, 16.006], [6.948, 8.724, 14.463], [6.789, 5.071, 13.34], [4.648, 7.651, 16.759], [6.795, 1.21, 11.639]]}, "structure_after_r2SCAN": {"cell_angstrom": [10.5, 10.5, 29.0], "elements": "O Si O O Si Si O O O O O Si O Si O Si O O Si O O O O Si Si O Si O Si O Si O O O Si Si O O Si O O O Si O Si O Si Si Si O O O Si Si O O O Si O O O O O O O Si O O O O O O O O O Hf Hf O O O O O O O O Hf O O O O O O O Hf O O O O O O Hf Hf O O O O Hf O Hf Hf O O O Hf Hf O O O O Hf O O O Hf O Hf O O O Hf Hf Hf O Hf O Hf O Hf Hf Hf Hf O O Hf Y Y O O O O O O O Ge O O O O O O O Y Y Ge Ge Ge", "tags": "1000001100100110001011011011110010101011100100010011000011100010000010102122111222221221122212122111122111111221111212211121222222222211112211111111111111111111111111", "positions_angstrom": [[8.332, 9.473, 9.449], [5.124, 1.172, 6.056], [5.323, 3.706, 8.394], [8.865, 1.651, 5.759], [7.66, 2.62, 6.278], [10.136, 1.412, 6.73], [6.741, 9.869, 11.511], [3.491, 0.413, 10.401], [8.237, 4.099, 6.026], [4.528, 6.225, 8.4], [10.064, 9.227, 11.576], [8.641, 9.618, 7.886], [7.549, 8.554, 5.035], [2.875, 1.069, 11.775], [2.993, 2.681, 11.739], [0.167, 6.698, 8.42], [8.772, 8.165, 7.184], [3.753, 8.69, 8.862], [2.835, 9.959, 9.238], [9.89, 0.076, 7.608], [7.015, 6.388, 13.757], [1.326, 0.635, 11.936], [0.75, 8.021, 7.624], [9.697, 7.667, 11.304], [0.438, 10.362, 10.828], [2.434, 0.303, 7.92], [7.266, 8.756, 10.439], [8.07, 7.647, 11.295], [2.304, 3.806, 10.79], [3.38, 4.444, 9.815], [5.025, 7.752, 8.445], [9.002, 6.321, 5.216], [6.12, 1.769, 10.134], [10.246, 2.674, 7.758], [8.618, 3.452, 11.556], [6.013, 2.256, 8.591], [10.161, 1.015, 9.987], [3.163, 4.462, 6.997], [10.293, 2.534, 9.396], [1.654, 4.989, 11.664], [5.155, 9.894, 14.951], [3.552, 1.296, 5.676], [1.809, 5.321, 6.695], [8.901, 9.008, 14.928], [9.44, 5.14, 6.244], [1.423, 5.681, 8.248], [2.34, 0.419, 6.31], [0.41, 5.218, 12.669], [8.935, 7.883, 5.576], [7.305, 10.165, 7.162], [1.43, 9.492, 9.885], [8.321, 1.87, 11.897], [4.047, 4.688, 8.389], [1.264, 8.144, 6.075], [5.156, 1.198, 7.694], [0.493, 4.634, 5.974], [6.125, 8.02, 9.596], [4.83, 0.77, 14.122], [9.122, 3.461, 10.006], [9.471, 5.82, 7.722], [0.996, 1.225, 5.905], [10.416, 8.448, 5.172], [10.244, 6.678, 12.428], [2.024, 6.709, 5.828], [6.22, 2.295, 5.566], [6.49, 9.203, 6.114], [7.465, 2.416, 7.882], [5.609, 8.139, 6.969], [10.25, 7.114, 9.892], [2.268, 9.375, 5.788], [1.232, 3.054, 9.862], [5.518, 10.246, 5.379], [4.763, 4.326, 23.974], [6.371, 2.526, 18.515], [7.247, 9.574, 22.206], [8.722, 2.575, 23.593], [9.662, 6.072, 19.882], [5.957, 7.894, 20.216], [0.956, 7.466, 16.464], [1.997, 2.571, 22.208], [4.765, 7.823, 23.971], [7.244, 2.576, 22.211], [9.97, 2.583, 22.006], [4.765, 0.824, 23.971], [0.679, 7.676, 20.254], [6.132, 4.326, 22.501], [4.723, 9.577, 22.014], [6.533, 4.222, 16.548], [2.014, -0.096, 15.964], [1.998, 6.071, 22.21], [2.323, 0.819, 24.021], [10.017, 0.827, 23.96], [8.688, 4.074, 19.601], [0.884, 4.322, 22.493], [0.82, 9.465, 18.344], [7.577, 7.826, 24.022], [2.322, 4.319, 24.023], [8.74, 1.005, 19.563], [3.362, 8.02, 19.943], [8.139, 1.817, 16.521], [3.735, -0.047, 16.626], [0.887, 7.821, 22.49], [4.719, 6.077, 22.015], [5.9, 4.569, 20.266], [8.183, 6.206, 18.413], [0.831, 2.653, 18.436], [7.418, 0.846, 18.122], [0.61, 0.784, 20.453], [7.325, 8.037, 18.558], [0.888, 0.821, 22.49], [7.578, 0.824, 24.021], [5.831, 0.678, 20.455], [6.521, 7.815, 16.533], [9.971, 9.665, 19.781], [6.998, 4.538, 18.574], [2.323, 7.823, 24.021], [8.715, 7.986, 20.06], [7.246, 6.074, 22.211], [2.0, 9.572, 22.205], [1.814, 4.344, 18.661], [3.013, 6.083, 18.387], [3.393, 4.172, 19.864], [10.016, 4.327, 23.967], [10.082, 2.521, 19.913], [10.018, 7.823, 23.962], [8.723, 6.073, 23.594], [4.718, 2.58, 22.016], [9.97, 6.076, 22.006], [7.576, 4.324, 24.024], [3.468, 2.57, 23.6], [8.724, 9.573, 23.591], [6.135, 0.824, 22.499], [9.973, 9.575, 22.006], [3.47, 9.571, 23.597], [8.687, 9.515, 17.968], [0.567, 5.5, 16.064], [5.554, 6.226, 18.259], [4.345, 6.113, 19.922], [3.469, 6.071, 23.6], [6.136, 7.825, 22.499], [4.717, 9.579, 19.816], [9.384, 4.442, 16.306], [0.617, 4.404, 20.407], [1.805, 7.699, 18.484], [4.648, 2.391, 19.813], [4.276, 4.086, 15.475], [3.791, 0.568, 18.617], [5.07, 4.232, 13.586], [3.62, 0.514, 13.082], [6.102, 9.774, 18.268], [9.861, 4.012, 12.431], [4.369, 1.702, 15.412], [7.288, 4.358, 11.693], [8.009, 3.458, 15.839], [3.798, 8.48, 17.336], [0.455, 5.894, 18.322], [6.041, 1.332, 13.202], [4.246, 6.21, 15.597], [2.1, 4.347, 16.593], [7.741, 3.554, 14.146], [0.921, 5.24, 14.178], [10.511, 9.443, 16.188], [7.037, 8.381, 14.451], [6.692, 4.768, 13.322], [4.902, 7.159, 16.813], [6.78, 1.134, 11.631]]}, "run_times": ["melt and quench of 2 cells with the learned potential PET-MAD, 64 runs (166 atoms): 2,985 to 5,822 s each on 4 vCPUs (AMD EPYC, Intel Xeon).", "r²SCAN relaxation, 128 runs (166 atoms): 103 to 894 s each on 16 vCPUs (AMD EPYC, Intel Xeon).", "HSE06 single point, 4 runs (166 atoms): 470 to 863 s each on 16 vCPUs (AMD EPYC, Intel Xeon)."]}